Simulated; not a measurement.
{"series": "Wet etching of HfF₃–OHf(OH)₃, with 3 further water molecules", "what_changes": "the etchant", "about": "These values are gathered from the members' own records, and the series may have further members that aren't given here. A pair of members is compared in the methods that have both. The methods disagree on it if two put it in opposite orders, each by more than any stated margin, and it's otherwise too close to tell if one is within that margin. Signs are counted likewise. A percentage is null where the mean size is within the margin. Agreement between methods doesn't show that they're right.", "quantities": [{"quantity": "the free-energy barrier at 25 °C, in kJ/mol, as the largest rise from the separate reactants, their complex or an intermediate", "methods_and_checks": ["Each cluster is a free molecule, whose name gives the bond that breaks after a dash, or as atoms 1 and 2 of its SMILES, and one step's rate isn't a film's etch rate. The functionals' values are def2-TZVPD single points by PySCF 2.15.1, in SMD water unless another continuum is named, on B3LYP-D4's structures, which a learned potential proposed, and with B3LYP-D4's vibrations. Any CCSD(T) is Psi4 1.11's DLPNO, with MP2's correction to the basis limit and ωB97M-V's solvation. The separate reactants are the cluster alone, and the etchant with its waters, each at 1 mol/L but for water, which is pure. Every method's barrier is along the path whose top is the lowest found by ωB97M-V, though it may start from a minimum beside that path, and every method's highest free energy is on that same path, which needn't be the lowest by the other methods. These calculations missed their check against measurements. ωB97M-V's barriers are 13 kJ/mol (17%) off on average for molecules in water, and order 49 of 53 clearly different pairs rightly, but its differences are about as far off as the measured ones are large. Against films' etch rates it's 27 kJ/mol (30%) off for Si, Ge and their compounds, and 44 (54%) too low for metals' oxides. It orders only 24 of 35 clear pairs of films rightly, and wrongly makes nitride faster than silica in dilute HF, and Ge slower than Si in H₂O₂.", "A metal starts with at most four neighbours here, fewer than it has in many solids, and so may react far more easily than its film. Its levels include its uptake of water, which is taken to be fast, so they aren't like for like with a nonmetal's. It can take up only the case's own few waters, which it shares with any second metal, so it may still have too few.", {"for": ["OH⁻", "H₃O⁺ (hydrolysis)"], "about": "Water's own path also runs in such a bath, so a barrier above water's doesn't mean that this etchant slows the step."}, {"for": ["HF with H₃O⁺", "HCl"], "about": "The etchant's parts start together, and the cost of bringing them together from a dilute bath is left out."}], "members": [{"member": "water", "note": "Hydrolysis.", "ωB97M-V": 63.8, "PBE0-D3(BJ)": 58.0, "r²SCAN-D4": 59.1, "LC-ωPBE-D3(BJ)": 65.6, "ωB97M-V in C-PCM": 75.7}, {"member": "OH⁻", "note": "Hydrolysis.", "ωB97M-V": 66.6, "PBE0-D3(BJ)": 62.1, "r²SCAN-D4": 62.9, "LC-ωPBE-D3(BJ)": 69.7, "ωB97M-V in C-PCM": 79.6}, {"member": "H₃O⁺ (hydrolysis)", "note": "Hydrolysis.", "ωB97M-V": 72.0, "PBE0-D3(BJ)": 64.8, "r²SCAN-D4": 66.3, "LC-ωPBE-D3(BJ)": 71.2, "ωB97M-V in C-PCM": 78.9}, {"member": "HF", "note": "Binding first.", "ωB97M-V": 65.6, "PBE0-D3(BJ)": 58.2, "r²SCAN-D4": 59.7, "LC-ωPBE-D3(BJ)": 65.7, "ωB97M-V in C-PCM": 73.0}, {"member": "F⁻", "note": "Binding first.", "ωB97M-V": 71.9, "PBE0-D3(BJ)": 65.8, "r²SCAN-D4": 67.5, "LC-ωPBE-D3(BJ)": 72.7, "ωB97M-V in C-PCM": 81.3}, {"member": "HF₂⁻", "note": "Binding first.", "ωB97M-V": 56.4, "PBE0-D3(BJ)": 60.0, "r²SCAN-D4": 54.0, "LC-ωPBE-D3(BJ)": 60.1, "ωB97M-V in C-PCM": 57.1}, {"member": "HF with H₃O⁺", "note": "Binding first. Its zero leaves out the coming together of HF and H₃O⁺ from a dilute bath, whose free energy is +21 kJ/mol by ωB97M-V at 1 mol/L, from three waters round each. Its record lists a doubt.", "ωB97M-V": 44.3, "PBE0-D3(BJ)": 48.9, "r²SCAN-D4": 43.6, "LC-ωPBE-D3(BJ)": 48.1, "ωB97M-V in C-PCM": 35.8}, {"member": "H₃PO₄", "note": "Binding first.", "ωB97M-V": 53.2, "PBE0-D3(BJ)": 44.1, "r²SCAN-D4": 44.9, "LC-ωPBE-D3(BJ)": 51.9, "ωB97M-V in C-PCM": 62.1}, {"member": "HCl", "note": "Binding first. Its zero leaves out the coming together of Cl⁻ and H₃O⁺ from a dilute bath, whose free energy is +22 kJ/mol by ωB97M-V at 1 mol/L, from three waters round each.", "ωB97M-V": 65.8, "PBE0-D3(BJ)": 58.4, "r²SCAN-D4": 60.1, "LC-ωPBE-D3(BJ)": 66.4, "ωB97M-V in C-PCM": 72.5}, {"member": "H₂O₂, keeping its O–O bond", "note": "Binding first.", "ωB97M-V": 65.4, "PBE0-D3(BJ)": 54.8, "r²SCAN-D4": 56.0, "LC-ωPBE-D3(BJ)": 63.3, "ωB97M-V in C-PCM": 69.0}], "agreement": {"margin": 4.0, "all methods": {"on_each_member's_sign": {"agree": 10, "disagree": 0}, "on_each_pair's_order": {"agree": 24, "disagree": 3, "too_close_to_tell": 18}}, "PBE0-D3(BJ) against ωB97M-V": {"on_each_member's_sign": {"agree": 10, "disagree": 0}, "on_each_pair's_order": {"agree": 25, "disagree": 2, "too_close_to_tell": 18}, "mean_difference": -4.99, "mean_absolute_difference_as_percent_of_the_mean_size": 10.6, "mean_absolute_difference_in_changes_between_members_as_percent_of_their_mean_size": 56.3}, "r²SCAN-D4 against ωB97M-V": {"on_each_member's_sign": {"agree": 10, "disagree": 0}, "on_each_pair's_order": {"agree": 30, "disagree": 0, "too_close_to_tell": 15}, "mean_difference": -5.09, "mean_absolute_difference_as_percent_of_the_mean_size": 8.1, "mean_absolute_difference_in_changes_between_members_as_percent_of_their_mean_size": 31.0}, "LC-ωPBE-D3(BJ) against ωB97M-V": {"on_each_member's_sign": {"agree": 10, "disagree": 0}, "on_each_pair's_order": {"agree": 29, "disagree": 0, "too_close_to_tell": 16}, "mean_difference": 0.97, "mean_absolute_difference_as_percent_of_the_mean_size": 2.9, "mean_absolute_difference_in_changes_between_members_as_percent_of_their_mean_size": 25.8}, "ωB97M-V in C-PCM against ωB97M-V": {"on_each_member's_sign": {"agree": 10, "disagree": 0}, "on_each_pair's_order": {"agree": 30, "disagree": 0, "too_close_to_tell": 15}, "mean_difference": 6.0, "mean_absolute_difference_as_percent_of_the_mean_size": 12.3, "mean_absolute_difference_in_changes_between_members_as_percent_of_their_mean_size": 70.4}}}, {"quantity": "the path's highest free energy above the separate reactants at 25 °C, in kJ/mol", "methods_and_checks": ["Each cluster is a free molecule, whose name gives the bond that breaks after a dash, or as atoms 1 and 2 of its SMILES, and one step's rate isn't a film's etch rate. The functionals' values are def2-TZVPD single points by PySCF 2.15.1, in SMD water unless another continuum is named, on B3LYP-D4's structures, which a learned potential proposed, and with B3LYP-D4's vibrations. Any CCSD(T) is Psi4 1.11's DLPNO, with MP2's correction to the basis limit and ωB97M-V's solvation. The separate reactants are the cluster alone, and the etchant with its waters, each at 1 mol/L but for water, which is pure. Every method's barrier is along the path whose top is the lowest found by ωB97M-V, though it may start from a minimum beside that path, and every method's highest free energy is on that same path, which needn't be the lowest by the other methods. These calculations missed their check against measurements. ωB97M-V's barriers are 13 kJ/mol (17%) off on average for molecules in water, and order 49 of 53 clearly different pairs rightly, but its differences are about as far off as the measured ones are large. Against films' etch rates it's 27 kJ/mol (30%) off for Si, Ge and their compounds, and 44 (54%) too low for metals' oxides. It orders only 24 of 35 clear pairs of films rightly, and wrongly makes nitride faster than silica in dilute HF, and Ge slower than Si in H₂O₂.", "A metal starts with at most four neighbours here, fewer than it has in many solids, and so may react far more easily than its film. Its levels include its uptake of water, which is taken to be fast, so they aren't like for like with a nonmetal's. It can take up only the case's own few waters, which it shares with any second metal, so it may still have too few.", {"for": ["OH⁻", "H₃O⁺ (hydrolysis)"], "about": "Water's own path also runs in such a bath, so a barrier above water's doesn't mean that this etchant slows the step."}, {"for": ["HF with H₃O⁺", "HCl"], "about": "The etchant's parts start together, and the cost of bringing them together from a dilute bath is left out."}], "members": [{"member": "water", "ωB97M-V": -78.5, "PBE0-D3(BJ)": -53.0, "r²SCAN-D4": -74.0, "LC-ωPBE-D3(BJ)": -71.4, "ωB97M-V in C-PCM": -112.7}, {"member": "OH⁻", "ωB97M-V": -126.0, "PBE0-D3(BJ)": -94.7, "r²SCAN-D4": -116.2, "LC-ωPBE-D3(BJ)": -112.8, "ωB97M-V in C-PCM": -179.7}, {"member": "H₃O⁺ (hydrolysis)", "ωB97M-V": -83.4, "PBE0-D3(BJ)": -57.0, "r²SCAN-D4": -74.6, "LC-ωPBE-D3(BJ)": -76.9, "ωB97M-V in C-PCM": -112.2}, {"member": "HF", "ωB97M-V": -86.1, "PBE0-D3(BJ)": -60.0, "r²SCAN-D4": -77.8, "LC-ωPBE-D3(BJ)": -81.8}, {"member": "F⁻", "ωB97M-V": -77.7, "PBE0-D3(BJ)": -52.6, "r²SCAN-D4": -74.5, "LC-ωPBE-D3(BJ)": -68.8, "ωB97M-V in C-PCM": -123.9}, {"member": "HF₂⁻", "ωB97M-V": -76.2, "PBE0-D3(BJ)": -53.3, "r²SCAN-D4": -75.5, "LC-ωPBE-D3(BJ)": -65.8, "ωB97M-V in C-PCM": -121.6}, {"member": "HF with H₃O⁺", "ωB97M-V": -134.1, "PBE0-D3(BJ)": -89.9, "r²SCAN-D4": -112.7, "LC-ωPBE-D3(BJ)": -122.3, "ωB97M-V in C-PCM": -161.7}, {"member": "H₃PO₄", "ωB97M-V": -111.1, "PBE0-D3(BJ)": -92.9, "r²SCAN-D4": -109.2, "LC-ωPBE-D3(BJ)": -108.4, "ωB97M-V in C-PCM": -132.2}, {"member": "HCl", "ωB97M-V": -96.1, "PBE0-D3(BJ)": -65.7, "r²SCAN-D4": -81.6, "LC-ωPBE-D3(BJ)": -88.1, "ωB97M-V in C-PCM": -124.3}, {"member": "H₂O₂, keeping its O–O bond", "ωB97M-V": -81.5, "PBE0-D3(BJ)": -56.9, "r²SCAN-D4": -77.1, "LC-ωPBE-D3(BJ)": -72.1, "ωB97M-V in C-PCM": -112.2}]}, {"quantity": "the free energy of the whole reaction with the neutral reagent, between separate molecules with no explicit water at 25 °C, in kJ/mol", "methods_and_checks": ["Each cluster is a free molecule, whose name gives the bond that breaks after a dash, or as atoms 1 and 2 of its SMILES, and one step's rate isn't a film's etch rate. The functionals' values are def2-TZVPD single points by PySCF 2.15.1, in SMD water unless another continuum is named, on B3LYP-D4's structures, which a learned potential proposed, and with B3LYP-D4's vibrations. Any CCSD(T) is Psi4 1.11's DLPNO, with MP2's correction to the basis limit and ωB97M-V's solvation. The separate reactants are the cluster alone, and the etchant with its waters, each at 1 mol/L but for water, which is pure.", "Against eight measured equilibria, ωB97M-V's net reactions are 28 kJ/mol (109%) too favourable for the four in which HF replaces a borate's OH, and 6 (47%) off on average for the rest.", {"for": ["HF"], "about": "Against the NBS tables (Wagman et al., J. Phys. Chem. Ref. Data 11, Suppl. 2, 1982), ωB97M-V in SMD hydrates a lone HF 14 kJ/mol (43%) too weakly, and a water 4 kJ/mol (16%) too strongly, which by itself makes the side with HF too high."}], "members": [{"member": "water", "ωB97M-V": 10.1, "PBE0-D3(BJ)": 11.7, "r²SCAN-D4": 10.5, "LC-ωPBE-D3(BJ)": 10.4, "CCSD(T)": 15.8, "ωB97M-V in C-PCM": 14.4}, {"member": "HF", "ωB97M-V": -31.5, "PBE0-D3(BJ)": -28.8, "r²SCAN-D4": -33.5, "LC-ωPBE-D3(BJ)": -33.6, "CCSD(T)": -25.4, "ωB97M-V in C-PCM": -17.9}, {"member": "H₃PO₄", "ωB97M-V": 1.5, "PBE0-D3(BJ)": 2.7, "r²SCAN-D4": 4.7, "LC-ωPBE-D3(BJ)": -1.4, "CCSD(T)": 4.7, "ωB97M-V in C-PCM": 19.1}, {"member": "HCl", "ωB97M-V": -3.2, "PBE0-D3(BJ)": -5.7, "r²SCAN-D4": -5.3, "LC-ωPBE-D3(BJ)": -1.1, "CCSD(T)": 2.7, "ωB97M-V in C-PCM": 1.7}, {"member": "H₂O₂, keeping its O–O bond", "ωB97M-V": 11.2, "PBE0-D3(BJ)": 15.4, "r²SCAN-D4": 6.1, "LC-ωPBE-D3(BJ)": 15.8, "CCSD(T)": 11.1, "ωB97M-V in C-PCM": 13.8}], "agreement": {"margin": 4.0, "all methods": {"on_each_member's_sign": {"agree": 3, "disagree": 0, "too_close_to_tell": 2}, "on_each_pair's_order": {"agree": 6, "disagree": 3, "too_close_to_tell": 1}}, "PBE0-D3(BJ) against ωB97M-V": {"on_each_member's_sign": {"agree": 3, "disagree": 0, "too_close_to_tell": 2}, "on_each_pair's_order": {"agree": 9, "disagree": 0, "too_close_to_tell": 1}, "mean_difference": 1.44, "mean_absolute_difference_as_percent_of_the_mean_size": 21.2, "mean_absolute_difference_in_changes_between_members_as_percent_of_their_mean_size": 15.1}, "r²SCAN-D4 against ωB97M-V": {"on_each_member's_sign": {"agree": 3, "disagree": 0, "too_close_to_tell": 2}, "on_each_pair's_order": {"agree": 8, "disagree": 0, "too_close_to_tell": 2}, "mean_difference": -1.12, "mean_absolute_difference_as_percent_of_the_mean_size": 22.3, "mean_absolute_difference_in_changes_between_members_as_percent_of_their_mean_size": 19.4}, "LC-ωPBE-D3(BJ) against ωB97M-V": {"on_each_member's_sign": {"agree": 3, "disagree": 0, "too_close_to_tell": 2}, "on_each_pair's_order": {"agree": 8, "disagree": 0, "too_close_to_tell": 2}, "mean_difference": 0.4, "mean_absolute_difference_as_percent_of_the_mean_size": 20.9, "mean_absolute_difference_in_changes_between_members_as_percent_of_their_mean_size": 19.5}, "CCSD(T) against ωB97M-V": {"on_each_member's_sign": {"agree": 3, "disagree": 0, "too_close_to_tell": 2}, "on_each_pair's_order": {"agree": 8, "disagree": 0, "too_close_to_tell": 2}, "mean_difference": 4.16, "mean_absolute_difference_as_percent_of_the_mean_size": 36.5, "mean_absolute_difference_in_changes_between_members_as_percent_of_their_mean_size": 15.3}, "ωB97M-V in C-PCM against ωB97M-V": {"on_each_member's_sign": {"agree": 3, "disagree": 0, "too_close_to_tell": 2}, "on_each_pair's_order": {"agree": 7, "disagree": 2, "too_close_to_tell": 1}, "mean_difference": 8.6, "mean_absolute_difference_as_percent_of_the_mean_size": 74.8, "mean_absolute_difference_in_changes_between_members_as_percent_of_their_mean_size": 39.8}}}]}